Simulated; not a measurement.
{"formula": "TeO2", "space_group": "P4_12_12", "property": "the electronic and static permittivities, Born charges and optical vibrations at Γ", "method": {"name": "a repeat of the dielectric response, starting from the crystal as relaxed in r²SCAN", "program": "VASP 6.6.1", "run_in": "r²SCAN", "the_first_calculation_was_run_in": "r²SCAN", "as_run": ["VASP calculated the response to a field from finite fields, and the vibrations at Γ from displacements in r²SCAN, for the crystal as our DFT code relaxed it."], "by_quantity": ["birefringence: r²SCAN, of the electrons alone, at long wavelengths; in size", "refractive index: r²SCAN, of the electrons alone, at long wavelengths"], "the_first_calculation_in_general": "Perturbation theory gives the electronic permittivity and, except in most magnets, the Born charges. Where it can't take the ground state's functional, another stands in. Harmonic vibrations give the ions' part. Against measurements, r²SCAN's electronic permittivity was typically 5% off (HSE06's 2%), at worst 31% high or 66% low, and the top frequency 3%. Across 120 crystals, r²SCAN's static permittivity was typically 4% off below 20, and 21% above. Our DFT code gives the electrons' response and force constants. A repeat uses VASP. Our own scripts take slopes where runs give only forces or Berry phases, impose symmetry and sum rules, find the modes, and apply Gonze and Lee's formulas.", "caveats": ["VASP's response to a field is on a fixed k-mesh, and unlike our DFT code's has no test of its own error."]}, "notes": ["VASP calculated the response to a field from finite fields, and the vibrations at Γ from displacements in r²SCAN, for the crystal as our DFT code relaxed it.", "VASP's response to a field is on a fixed k-mesh, and unlike our DFT code's has no test of its own error. We set its finite fields up to 2.5 times as strong as those from which VASP warns of tunnelling."], "values": {"electronic_permittivity": 5.0, "static_permittivity": 20.7, "refractive_index": 2.237, "birefringence": 0.144, "lowest_optical_vibration_at_Γ_in_cm⁻¹": 58, "highest_vibration_at_Γ_without_the_longitudinal_shift_in_cm⁻¹": 780, "highest_vibration_at_Γ_with_the_longitudinal_shift_in_cm⁻¹": 801}, "structure": {"cell": {"a": 4.845, "c": 7.7}, "sites": [["Te", "4a", 0.0299, 0.0299, 0], ["O", "8b", 0.1392, 0.2618, 0.1841]], "relaxed_in": "r²SCAN", "starting_structure": "a measured one from the Crystallography Open Database"}, "notes_on_the_results": {"notes": ["Electronic permittivity ε∞, with the ions held: 4.79 in the plane of a and b and 5.43 along c, with a mean of 5.00. Well below the gap and above the vibrations, the mean gives a refractive index of 2.237, and the birefringence is 0.144, with the higher index for a field along c.", "Born charges in e, as means over directions: Te +4.85 (principal values +3.03, +4.78 and +6.72), O −2.42 (principal values −4.45, −1.70 and −1.12).", "Static permittivity, with the ions free and the cell held: 19.0 in the plane of a and b and 24.2 along c, with a mean of 20.7. Of the 15.7 that the ions add to the mean, 4.01 comes from the vibration at 175 cm⁻¹ (kinetic energy 60% Te and 40% O), 3.61 from that at 80 cm⁻¹ (78% Te and 22% O) and 2.25 from that at 299 cm⁻¹ (89% O and 11% Te). The polar vibrations' mean frequency, weighted by what each adds and taken over inverse squares, is 139 cm⁻¹.", "Optical vibrations at Γ, without the longitudinal shift, run from 58 to 780 cm⁻¹, and number 33. The lowest one's kinetic energy is 55% Te and 45% O, and the highest one's 95% O. With the field that a long polar wave brings, the highest frequency in any direction is 801 cm⁻¹."]}, "run_times": {"this_calculation": ["VASP, r²SCAN finite-field permittivity and Born charges with their ground state (12 atoms, 75 k-points): 11 min on 16 vCPUs (AMD EPYC).", "VASP, r²SCAN forces in one displaced cell for Γ phonons, 9 runs (12 atoms, 75 k-points): 81 s to 3.5 min each on 16 vCPUs, summing to 20 min.", "Together these used 8.3 vCPU-hours."]}}